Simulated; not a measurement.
{"fragment": "SiH3Cl", "formula": "SiH3Cl", "covered_by": "(Cp)*, 3 in the cell, or 1.9 a nm²", "abbreviations": {"Cp": "cyclopentadienyl, C5H5"}, "face": "NiSi(111)", "about": "Part of a network of reactions for the thermal atomic layer deposition of NiSi on itself. The slab was cut from the crystal at rev-vdW-DF2's lattice (a = 5.156, b = 3.364, c = 5.600 Å), and is 8.2 Å thick, with its lowest 57% of atoms held and Ni and Si outermost. In rev-vdW-DF2 it had the lowest surface energy, by only 1 to 3%, of 39 endings of 9 low-index faces that aren't polar, each in its smallest cell, at chemical potentials midway between those of the film's equilibria with its two neighbouring solids. In rev-vdW-DF2's tests of this slab with Cl, CO and an adatom, a finer k-mesh than the energies' moved an energy of adsorption by up to 0.01 eV (0.8%), a wider cell (where the site was the same) by 0.009 eV (0.7%), and more held layers by 0.03 eV (2.3%), where the percentages are of those energies' mean size.", "method": "Plane-wave PAW DFT in our DFT code. rev-vdW-DF2 made the structures and vibrations, from starts that learned potentials proposed, and r²SCAN+rVV10, optB88-vdW and RPBE are single points on those structures. optB88-vdW is close kin to rev-vdW-DF2, so their agreement shows little. RPBE has no dispersion, so it binds large fragments too weakly, to the slab and to each other. A star marks what is adsorbed. Energies are electronic, with no zero-point energy unless they say so. PET-MAD ran with D3 dispersion. The slab is Ni56Si64, with its lowest 68 atoms held, in a cell of 1.54 nm² by 27.5 Å, with a dipole correction. Its k-mesh is 2×2 shifted for structures and 3×3 shifted for energies, which are extrapolated from a Gaussian smearing of 0.2 eV. Each energy had a search for lower electronic states. rev-vdW-DF2's also tested for a magnet, and the other methods have spin only where it found one. In a bond or a structure the slab's atoms are marked (s) and the layer's (l), and z is from the slab's highest atom under the layer alone. Atoms count as bonded within 1.22 times the sum of their covalent radii plus 0.1 Å, and hollows of different stacking aren't told apart. Wavenumbers are with the slab held still, so by the reduced mass the stretch of a bond to one of its atoms is too low, by up to about half where that atom is much the lighter. The layer is held still too, so the stretch of a heavy atom's bond to one of its light atoms can be several times too low. The layer's copies are spectators, and whatever the equation names is added to them. Every structure has that same count, which stay whole on the slab but are arranged anew, and its energy is taken against the layer alone, as its own search arranged it, which needn't be the lowest way. What is added can squeeze the spectators into the rest of a small cell, which can cost more than on a wide face at this coverage. Only a metal atom that is added, bare or in a complex, may bond to spectators, and not if one of its ligands is their like. Any other bond to one counts as another species, and so as another step. Whether such a layer would form, or last at a process's temperature, isn't tested here.", "the_layer_alone_in_rev-vdW-DF2": {"copies_by_their_bonds": {"C to 1 Si (×3)": 3}}, "known_errors": ["Against 9 binding energies of H, O and small molecules on Ru, Rh and Ir, derived from measurements, the mean absolute error was 0.33 eV (29% of the mean size) in rev-vdW-DF2, 0.49 (43%) in r²SCAN+rVV10, 0.33 (29%) in optB88-vdW and 0.29 (25%) in RPBE. In rev-vdW-DF2, all of them were too strong. RPBE's error is mostly that of NH₃ and two alkanes, which it binds too weakly or not at all. In rev-vdW-DF2, 7 differences between them of over 0.2 eV (0.61 on average) were 25% off, and 100% had the right sign. So rev-vdW-DF2 missed our pass mark (0.2 eV and 25%, with differences under 50% off and 85% right in sign). Trends between faces are barely tested. No measured case had a halogen, a precursor or a large ligand, or was on Mo or a compound.", "That check is of clean faces. Among spectators only two values were checked, water's binding among O on Ru and CO's barrier to burning among O on Rh (with 0.44 of a layer, against the measured 0.5), and the mean absolute error was 0.18 eV (20% of the mean size) in rev-vdW-DF2, 0.33 (37%) in r²SCAN+rVV10, 0.18 (21%) in optB88-vdW and 0.27 (30%) in RPBE. These are too few for a pass.", "A lower arrangement may exist. A fragment that is no step's reactant has seldom had such a start.", "Of 161 random states and tops on covered faces, a search twice as long from another seed found one lower by over 0.1 eV for 29 (18%), by 1.12 eV at most, and only a higher one for 25. It found one for 1 of the 2 that had none.", "In 14 random cases with no spin in the narrower cells, VASP's r²SCAN+rVV10 gave the saddles' heights over their two ends within 0.008 eV of this program's on average (1.0% of their mean size), and 0.04 eV at worst."], "search": "The learned potential PET-MAD relaxed 112 starts, and then 64 changes to the lowest. The starts brought the free molecule down onto the layer or into a hole in it, or took its poses from the clean face, so a lower form may lie behind a barrier. Some were set aside, as it broke up (3 starts). Another learned potential relaxed the lowest again. DFT relaxed 6 of the proposed structures. The given state is from one that was taken from the path of a step.", "reaction": "SiH3Cl(g) → SiH3Cl*", "its_energy_eV": {"covered": {"rev-vdW-DF2": -0.52, "r²SCAN+rVV10": -0.63, "optB88-vdW": -0.45, "RPBE": 0.21, "range": "0.84 eV, 186% of their mean size (0.18 eV without RPBE)", "signs": "differ, but only by RPBE's"}, "clean": {"rev-vdW-DF2": -0.35, "r²SCAN+rVV10": -0.37, "optB88-vdW": -0.41, "RPBE": 0.18}}, "rise_from_the_clean_face_eV": {"rev-vdW-DF2": -0.17, "r²SCAN+rVV10": -0.27, "optB88-vdW": -0.04, "RPBE": 0.03, "range": "0.30 eV, 235% of their mean size (0.23 eV without RPBE)", "signs": "too near zero to tell"}, "entrance": "PET-MAD pressed the molecule through the layer onto the slab and lifted it off in several ways, and DFT relaxed only the highest point of the lowest one or two, with the height of its centre held and springs that keep its bonds from stretching far, which can raise it. A point whose layer then moved by over 0.8 Å is passed over, so the easiest way in may be lower. It lay 3.8 Å from the slab, and at -0.31 eV against the free molecule in rev-vdW-DF2. So no clear barrier over the gas was seen, but the potential may hide one further in. The layer moved by up to 0.6 Å in that relaxation, so a point further in may lie higher.", "in_rev-vdW-DF2": {"bonded": "Si to 1 Ni and 1 Si; H to 1 Ni", "bonded_on_the_clean_face": "no bond to the slab", "bonds_to_the_slab_Å": {"Si1–Ni(s)": [2.35], "Si1–Si(s)": [2.67], "H4–Ni(s)": [1.52]}, "own_bonds_Å": {"Si1–H2": 1.5, "Si1–H3": 1.51, "Si1–H4": 1.84, "Si1–Cl5": 2.16}, "bader_charge_e": -0.21, "bader_charges_e": {"Si1": 2.12, "H2": -0.65, "H3": -0.64, "H4": -0.28, "Cl5": -0.77}, "work_function_eV": {"the_layer_alone": 3.72, "with_it": 4.1}, "wavenumbers_cm-1": "44 50 104 155 236 390 411 489 699 719 758 854 1799 2019 2104", "to_the_nearest_spectators_Å": ["Cl5–H(l) 2.96", "Cl5–H(l) 3.24", "H2–H(l) 3.69"], "structure_Å": "Si1 0.00 0.00 2.07; H2 1.19 -0.05 2.97; H3 -0.62 1.37 2.13; H4 0.58 -1.53 1.24; Cl5 -1.45 -1.10 3.22; Ni(s) 0.08 -0.96 -0.08; Si(s) 1.43 0.98 0.04; H(l) 0.03 -3.51 2.35; H(l) -4.58 -1.13 2.39; H(l) 4.44 1.57 2.29"}, "notes": ["Some of the clean face's values are from a cell of another width.", "SiH3Cl* is bound differently on the clean face (no bond to the slab), so the two faces' values are of unlike states."], "doubts": ["Some of these results are doubtful; see the notes after them."], "notes_on_the_results": {"doubts": ["In rev-vdW-DF2 1 of 6 starts of SiH3Cl* didn't stay as they were. The lowest of those became SiH2Cl* + H*, 0.12 eV below the given state, which may be short-lived."]}, "run_times": ["a search for a fragment's layers with the learned potential PET-MAD (200 atoms): 3,803 s on 16 vCPUs (AMD EPYC).", "anneals by molecular dynamics, and relaxations with a learned potential, and not DFT (150 atoms): 98 s on one shared H100.", "relaxations with a learned potential, and not DFT, 2 runs (150 to 155 atoms): 2 to 3 s each on one shared H100.", "rev-vdW-DF2 relaxation of a slab in our DFT code, 10 runs (150 to 155 atoms): 101 to 1,093 s each on 16 vCPUs (AMD EPYC, Intel Xeon).", "rev-vdW-DF2 single point on a slab in our DFT code, with a search for lower electronic states, 5 runs (150 to 155 atoms): 179 to 1,669 s each on 16 vCPUs (AMD EPYC, Intel Xeon).", "a search for a fragment's poses with the learned potential PET-MAD (125 atoms): 343 s on 16 vCPUs (AMD EPYC).", "a search for a fragment's poses among spectators with the learned potential PET-MAD (155 atoms): 2,025 s on 16 vCPUs (AMD EPYC).", "r²SCAN+rVV10 single point on a slab in our DFT code, with a search for lower electronic states, 3 runs (150 to 155 atoms): 249 to 307 s each on 16 vCPUs (AMD EPYC).", "optB88-vdW single point on a slab in our DFT code, with a search for lower electronic states, 3 runs (150 to 155 atoms): 88 to 231 s each on 16 vCPUs (AMD EPYC).", "RPBE single point on a slab in our DFT code, with a search for lower electronic states, 3 runs (150 to 155 atoms): 64 to 184 s each on 16 vCPUs (AMD EPYC).", "rev-vdW-DF2 force constants of an adsorbate by finite differences in our DFT code (155 atoms): 2,751 s on 16 vCPUs (Intel Xeon).", "rev-vdW-DF2 relaxation with a molecule's height held in our DFT code, with the learned potential PET-MAD choosing the steps, 2 runs (155 atoms): 218 to 764 s each on 16 vCPUs (AMD EPYC, Intel Xeon)."]}